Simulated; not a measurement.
{"property": "adsorption energy", "adsorbate": "SiH3(NiPr2)", "adsorbate_name": "(diisopropylamino)silane", "adsorbate_formula": "C6H17NSi", "surface": "bare Ir(111)", "series": ["Adsorption of the monoaminosilanes on bare Ir(111), changing the amino group", "Adsorption of SiH3(NiPr2) on the close-packed faces of bare metals, changing the metal"], "definition": "The energy of the slab with one adsorbate, less those of the relaxed clean slab and the free adsorbate, so that a negative one means binding. It has no zero-point, thermal or spin–orbit term.", "method": "Plane-wave PAW DFT, with a dipole correction and Gaussian smearing of 0.2 eV, extrapolated to none. r²SCAN+rVV10 relaxed the slabs at a cutoff of 570 eV with a shifted 2×2 mesh, and their energies are single points with a shifted 3×3 mesh. rev-vdW-DF2 and vdW-DF2 each relaxed the lowest structure and its references again, with no search of its own (so a looser form may be lower in it) and with the slab scaled to its own lattice, at 510 eV (570 for vdW-DF2). The free adsorbate is in a box, at Γ with 0.01 eV of smearing, relaxed from a conformer that the learned potential OrbMol chose. The DFT code's cutoffs are the middle of a smooth edge, and its single points have its search for lower electronic states. The slab's runs have no spin.", "slab": "The slab was cut from the bulk crystal, with 4 atomic layers. The lowest 2 are held at the bulk's places. Its cell has 64 Ir, and one adsorbate on one side, which is 0.98 per nm².", "search": "The learned potential PET-MAD with D3 and another learned potential proposed poses from 240 starts and 48 further moves. DFT took a few steps in 9 trials, and went on to relax 5. The search was for the whole molecule, and didn't look for its reactions, whose products may lie much lower. Starts were put in contact, so a barrier may lie between the gas and a structure here.", "known_errors": "Against 16 measured energies of NH₃ and small organic molecules on Cu, Ag, Au and Pt, r²SCAN+rVV10 failed our check. It missed them by 0.22 eV on average (31% of their mean), always binding too strongly, and changes between like cases by 0.22 eV (42%). The other methods' errors in the energies were 11% in rev-vdW-DF2, 34% in vdW-DF2 and 55% in RPBE (4 cases). None of those adsorbates had Si. Against the RPA on its own structures, on Cu, Ru, Mo and TiN, r²SCAN+rVV10 bound molecules more strongly by 0.42 eV on average (44%, in 38 cases), and atoms and radicals by 0.45 eV (12%, in 17). rev-vdW-DF2 did so by 21% and 13%. In 70 random cases, two searches that were at least as thorough as this one differed by over 0.05 eV in five (by up to 1.2 eV, or about 50%), and in a sixth only one of them found a minimum with the molecule whole. So a lower structure is missed in a few per cent or more. In 25 cases, 1.3 to 2 times the area moved the energy by 0.02 eV on average (1%), and 0.19 at most. On ten metallic faces two more held layers moved CO's and O's energies by 0.06 eV on average (2%), and by 0.13 at most. ", "adsorption_energy_eV": {"r²SCAN+rVV10": -0.94, "rev-vdW-DF2": -0.73, "vdW-DF2": -0.62}, "lower_product_from_another_start": {"about": "So in r²SCAN+rVV10 the whole adsorbate is at best metastable. The barrier to this wasn't calculated and may be high, and other products may lie lower.", "binding": "It is split into C6H14NSi (bonded to the surface's Ir) and 3 × H (bonded to the surface's Ir). Within the adsorbate 3 Si–H bonds opened.", "energy_from_the_same_zero_eV": {"r²SCAN+rVV10": -4.51, "rev-vdW-DF2": -3.9}}, "log10_of_the_desorption_rate_per_s": {"about": "Only an estimate, which takes the binding energy for the barrier. Its prefactor of 1e16 per second is assumed, and could be off by two or three powers of ten. Each 0.1 eV of error in the energy is about another, and r²SCAN+rVV10 mostly binds too strongly, so the true rate is probably higher, and may lie outside the range. A reaction may come first.", "150 °C": {"r²SCAN+rVV10": 5, "range_over_the_functionals": [5, 9]}, "300 °C": {"r²SCAN+rVV10": 8, "range_over_the_functionals": [8, 11]}}, "in_r²SCAN+rVV10": {"geometry": {"about": "A bond here is a distance within 0.4 Å of the sum of two covalent radii, or 0.3 Å with H.", "binding": "No atom of it is within bonding distance of the surface, and it has no ordinary hydrogen bond.", "pair_that_comes_nearest_to_a_bond_ang": {"adsorbate H to surface Ir": 2.44}, "height_of_its_lowest_C_over_the_outermost_Ir_ang": 3.37, "its_most_changed_bonds_free_and_adsorbed_ang": {"C–H": [[1.094, 1.111], [1.092, 1.103], [1.092, 1.1], [1.092, 1.1]], "Si–H": [[1.495, 1.483], [1.485, 1.492], [1.484, 1.484]]}, "largest_move_in_the_slab_but_for_H_ang": {"Ir": 0.01}, "shortest_distance_to_its_periodic_images_ang": 4.9}, "parts_of_the_energy_eV": {"straining_the_slab": 0.0, "straining_the_adsorbate": 0.02, "between_its_periodic_images_without_the_slab": -0.01, "joining_the_two_in_those_shapes": -0.95}, "rVV10's_term_within_the_whole_eV": -0.68, "bader_charges_e": {"net_on_the_adsorbate's_atoms": 0.05}, "dipole_of_the_free_adsorbate_debye": 1.41, "work_function_clean_and_covered_eV": [5.63, 5.13], "d_band_centre_of_the_clean_site_from_the_fermi_level_eV": {"Ir": -2.32}, "structure": {"about": "In Å, from the slab's nearest atom, with z along the outward normal.", "cell_ang": [[10.844, 0.0, 0.0], [-5.422, 9.391, 0.0], [0.0, 0.0, 28.0]], "adsorbate": ["Si -1.63 -1.76 6.11", "H -0.48 -1.72 7.05", "H -2.53 -2.89 6.45", "H -2.41 -0.51 6.30", "C 0.06 -0.05 3.37", "C 0.27 -1.33 4.17", "C 1.24 -2.28 3.48", "N -0.99 -1.98 4.52", "C -1.80 -2.56 3.44", "C -1.81 -4.08 3.50", "C -3.22 -1.99 3.42", "H -0.39 -0.27 2.39", "H -0.61 0.65 3.88", "H 1.02 0.46 3.18", "H 0.73 -1.04 5.13", "H 0.85 -2.61 2.51", "H 1.43 -3.17 4.09", "H 2.19 -1.78 3.28", "H -1.33 -2.27 2.48", "H -2.25 -4.43 4.43", "H -0.80 -4.49 3.41", "H -2.41 -4.49 2.67", "H -3.21 -0.91 3.32", "H -3.78 -2.41 2.58", "H -3.76 -2.26 4.33"], "nearest_atoms_of_the_slab": ["Ir 0.00 0.00 0.00", "Ir -1.36 -2.35 -0.01", "Ir 1.36 -2.35 0.00", "Ir -4.07 -2.35 0.00", "Ir -2.71 -4.70 0.00", "Ir -2.71 0.00 -0.01", "Ir 0.00 -4.70 -0.01", "Ir 2.71 0.00 -0.01", "Ir -1.36 2.35 -0.01", "Ir 1.36 2.35 -0.01", "Ir 2.71 -4.70 -0.01", "Ir -5.42 -4.70 0.00", "Ir 4.07 -2.35 -0.01", "Ir -1.35 -7.05 -0.01", "Ir -5.42 0.00 -0.01"]}}, "as_the_other_functionals_relaxed_it": {"rev-vdW-DF2": {"lattice_longer_by_percent": 0.6, "distance_from_its_H_to_Ir_ang": 2.61}, "vdW-DF2": {"lattice_longer_by_percent": 4.0, "distance_from_its_H_to_Ir_ang": 2.95}}, "orbital_levels_from_the_vacuum_eV": {"about": "An empty level within 1.2 eV of the vacuum is left out.", "r²SCAN+rVV10": {"free_adsorbate": {"highest_filled": -5.15}}}, "runs_below": "They are those on the slab with its adsorbate, and any that ran out of memory. The references' had like inputs, and are left out with their warnings. The first steps were stopped after six on purpose, which the DFT code can call a failure.", "run_times": ["relaxations with a learned potential, and not DFT (89 atoms): 40 s on one shared H100.", "search for poses with the learned potential PET-MAD-S 1.6.0 and D3 (89 atoms): 1,179 s on 16 vCPUs (AMD EPYC).", "r²SCAN+rVV10 first steps from several poses in the DFT code, 3 runs (89 atoms): 1,003 to 2,456 s each on 8 vCPUs (Intel Xeon).", "r²SCAN+rVV10 relaxation, 5 runs (89 atoms): 250 to 1,357 s each on 8 vCPUs (Intel Xeon).", "r²SCAN+rVV10 single point, 2 runs (89 atoms): 593 to 824 s each on 8 vCPUs (AMD EPYC, Intel Xeon).", "rev-vdW-DF2 relaxation, 2 runs (89 atoms): 551 to 708 s each on 8 vCPUs (AMD EPYC, Intel Xeon).", "rev-vdW-DF2 single point, 2 runs (89 atoms): 120 to 162 s each on 8 vCPUs (AMD EPYC, Intel Xeon).", "vdW-DF2 relaxation, 2 runs (89 atoms): 438 to 985 s each on 8 vCPUs (AMD EPYC, Intel Xeon).", "vdW-DF2 single point, 2 runs (89 atoms): 153 to 279 s each on 8 vCPUs (AMD EPYC, Intel Xeon)."]}